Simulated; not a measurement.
{"step": "RuOF* → RuO* + F*", "covered_by": "B*, 24 in the cell, or 23.6 a nm²", "face": "Ru(0001)", "about": "Part of a network of reactions for the thermal atomic layer deposition of Ru on itself. The slab was cut from the crystal at rev-vdW-DF2's lattice (a = 2.711, c = 4.276 Å), and is 6.4 Å thick, with its lowest 50% of atoms held. In rev-vdW-DF2's tests of this slab with Cl, CO and an adatom, a finer k-mesh than the energies' moved an energy of adsorption by up to 0.01 eV (0.5%), a wider cell (where the site was the same) by 0.01 eV (0.6%), and more held layers by 0.07 eV (3.3%), where the percentages are of those energies' mean size.", "method": "Plane-wave PAW DFT in our DFT code. rev-vdW-DF2 made the structures and vibrations, from starts that learned potentials proposed, and r²SCAN+rVV10, optB88-vdW and RPBE are single points on those structures. optB88-vdW is close kin to rev-vdW-DF2, so their agreement shows little. RPBE has no dispersion, so it binds large fragments too weakly, to the slab and to each other. A star marks what is adsorbed. Energies are electronic, with no zero-point energy unless they say so. PET-MAD ran with D3 dispersion. The slab is Ru64, with its lowest 32 atoms held, in a cell of 1.02 nm² by 22.5 Å, with a dipole correction. Its k-mesh is 2×2 shifted for structures and 3×3 shifted for energies, which are extrapolated from a Gaussian smearing of 0.2 eV. Each energy had a search for lower electronic states. rev-vdW-DF2's also tested for a magnet, and the other methods have spin only where it found one. In a bond or a structure the slab's atoms are marked (s) and the layer's (l), and z is from the slab's highest atom under the layer alone. Atoms count as bonded within 1.22 times the sum of their covalent radii plus 0.1 Å, and hollows of different stacking aren't told apart. Wavenumbers are with the slab held still, so by the reduced mass the stretch of a bond to one of its atoms is too low, by up to about half where that atom is much the lighter. The layer is held still too, so the stretch of a heavy atom's bond to one of its light atoms can be several times too low. The layer serves as the surface. Its atoms stay near their places in the lowest arrangement found in which all touch the slab, and none of the slab's moves by over about 1.8 Å. Each energy is taken against that layer alone. Whatever the equation names is added to the whole layer. Whether such a layer would form, or last at a process's temperature, isn't tested here. Each reactant and product is at its lowest found, in a cell of its own with the whole layer.", "the_layer_alone_in_rev-vdW-DF2": {"copies_by_their_bonds": {"B to 3 Ru": 14, "B to 2 Ru": 7, "B to 1 Ru": 3}, "contacts_of_bonding_length_between_copies": {"B–B": 40}}, "search": "The learned potential PET-MAD began 18 scans and 40 guesses with the bonds half made, and refined the lowest. DFT tried 1 of its lowest paths, and a lower one may exist. Moves between sites are taken to be faster than the step.", "known_errors": ["Against 15 barriers of small molecules on Ru, Rh, Ir and NiAl, derived from measurements (three are those of functionals that match molecular beams, one of them RPBE), the mean absolute error was 0.41 eV (46% of the mean size) in rev-vdW-DF2, 0.50 (55%) in r²SCAN+rVV10, 0.35 (39%) in optB88-vdW and 0.16 (18%) in RPBE. On average rev-vdW-DF2 put the 7 from the gas 0.56 eV (77%) too low, the 5 splittings on the surface 0.29 eV (31%) too low and the 3 recombinations 0.28 eV (22%) too high. In rev-vdW-DF2, 29 differences between them of over 0.2 eV (0.87 on average) were 58% off, and 86% had the right sign. So rev-vdW-DF2 missed our pass mark (0.2 eV and 25%, with differences under 50% off and 85% right in sign). RPBE met it. Trends between faces are barely tested. No measured case had a halogen, a precursor or a large ligand, or was on Mo or a silicide.", "In all 26 whole reactions that were checked against tabulated enthalpies (of metal halides, carbonyls and RuO₄), all four methods put the way from the gaseous precursor to the film too far uphill, by a mean 1.6 to 1.9 eV a molecule (47% to 57% of the mean size). Their spread doesn't show this error, and how it's shared among the steps is unknown.", "That check is of clean faces. Among spectators only two values were checked, water's binding among O on Ru and CO's barrier to burning among O on Rh (with 0.44 of a layer, against the measured 0.5), and the mean absolute error was 0.18 eV (20% of the mean size) in rev-vdW-DF2, 0.33 (37%) in r²SCAN+rVV10, 0.18 (21%) in optB88-vdW and 0.27 (30%) in RPBE. These are too few for a pass.", "A lower arrangement may exist. A fragment that is no step's reactant has seldom had such a start.", "Of 161 random states and tops on covered faces, a search twice as long from another seed found one lower by over 0.1 eV for 29 (18%), by 1.12 eV at most, and only a higher one for 25. It found one for 1 of the 2 that had none.", "In 14 random cases with no spin in the narrower cells, VASP's r²SCAN+rVV10 gave the saddles' heights over their two ends within 0.008 eV of this program's on average (1.0% of their mean size), and 0.04 eV at worst."], "outcome": "On the lowest proposed path DFT couldn't converge this step's saddle, so the barrier is only an estimate, which may be too high or too low. The top is no stationary point: DFT relaxed it with its reacting coordinates held where PET-MAD's path was highest, and with springs on any other bond within the adsorbate that was about to part. ", "top_above_the_reactants_eV": {"clean": {"rev-vdW-DF2": 0.83, "r²SCAN+rVV10": 0.77, "RPBE": 0.98}}, "top_above_the_products_eV": {"clean": {"rev-vdW-DF2": 0.42, "r²SCAN+rVV10": 0.37, "optB88-vdW": 0.41, "RPBE": 0.6}}, "reaction_energy_eV": {"covered": {"rev-vdW-DF2": -0.75, "r²SCAN+rVV10": -0.84, "optB88-vdW": -0.97, "RPBE": -1.1, "range": "0.35 eV, 38% of their mean size (0.22 eV without RPBE)", "signs": "agree"}, "clean": {"rev-vdW-DF2": 0.42, "r²SCAN+rVV10": 0.41, "optB88-vdW": 0.41, "RPBE": 0.38}}, "in_rev-vdW-DF2": {"apart": {"RuOF*": "Ru to 6 B and 3 Ru; F to 1 B; O to 2 B", "RuO*": "Ru to 6 B and 1 Ru; O to 1 B", "F*": "F to 1 B"}, "at_the_top": {"bonds_to_the_slab_Å": {"Ru1–B(l)": [2.02, 2.14, 2.24, 2.33, 2.64], "Ru1–Ru(s)": [2.57, 2.9, 2.9], "F2–B(l)": [1.35], "O3–B(l)": [1.44, 1.45]}, "own_bonds_Å": {"Ru1–O3": 2.26}, "bader_charge_e": -2.15, "bader_charges_e": {"Ru1": 0.24, "F2": -0.86, "O3": -1.53}, "work_function_eV": {"the_layer_alone": 5.31, "with_it": 5.19}, "wavenumbers_cm-1": "94 142 169 225 231 330 581 689 717", "structure_Å": "Ru1 0.00 0.00 1.97; F2 -2.79 -0.50 2.76; O3 -0.34 2.15 2.58; Ru(s) -0.70 -1.69 -0.28; Ru(s) -2.03 0.66 0.01; Ru(s) 0.66 0.52 -0.46; B(l) 1.83 1.13 1.37; B(l) -1.42 2.19 1.64; B(l) 0.43 2.20 1.35; B(l) 1.88 -0.65 1.64; B(l) 0.53 -2.01 1.46; B(l) -2.58 -0.71 1.45"}}, "doubts": ["Some of these results are doubtful; see the notes after them."], "notes_on_the_results": {"doubts": ["RuOF* has a pose 0.21 eV lower in rev-vdW-DF2 that counts as broken, though its Ru–O distance is only 2.69 Å, so its energy depends on where a bond is taken to end.", "In rev-vdW-DF2 1 of 3 starts of RuOF* didn't stay as they were. The lowest of those became RuF* + O*, 0.21 eV below the given state, which may be short-lived.", "RuO* moves an atom of the slab or the layer by 1.24 Å, so it doesn't simply lie on the face as that was cut.", "F* moves an atom of the slab or the layer by 1.22 Å, so it doesn't simply lie on the face as that was cut.", "The top moves an atom of the slab or the layer by 0.8 Å, so it doesn't simply lie on the face as that was cut."]}, "run_times": ["a search for a fragment's layers with the learned potential PET-MAD (88 atoms): 1,464 s on 16 vCPUs (AMD EPYC).", "anneals by molecular dynamics, and relaxations with a learned potential, and not DFT (88 atoms): 87 s on one shared H100.", "relaxations with a learned potential, and not DFT (88 atoms): 2 s on one shared H100.", "rev-vdW-DF2 relaxation of a slab in our DFT code, 5 runs (88 atoms): 61 to 202 s each on 16 vCPUs (AMD EPYC, Intel Xeon).", "rev-vdW-DF2 single point on a slab in our DFT code, with a search for lower electronic states, 3 runs (88 to 91 atoms): 29 to 646 s each on 16 vCPUs (AMD EPYC, Intel Xeon).", "a search for a fragment's poses with the learned potential PET-MAD (91 atoms): 518 s on 16 vCPUs (Intel Xeon).", "a search for a step's saddles with the learned potential PET-MAD (91 atoms): 1,568 s on 16 vCPUs (Intel Xeon).", "rev-vdW-DF2 search for a saddle and its ends in our DFT code, with the learned potential PET-MAD choosing the steps (91 atoms): 2,656 s on 16 vCPUs (Intel Xeon).", "r²SCAN+rVV10 single point on a slab in our DFT code, with a search for lower electronic states, 2 runs (88 to 91 atoms): 116 to 297 s each on 16 vCPUs (AMD EPYC, Intel Xeon).", "optB88-vdW single point on a slab in our DFT code, with a search for lower electronic states, 2 runs (88 to 91 atoms): 57 to 61 s each on 16 vCPUs (AMD EPYC).", "RPBE single point on a slab in our DFT code, with a search for lower electronic states, 2 runs (88 to 91 atoms): 31 to 63 s each on 16 vCPUs (AMD EPYC, Intel Xeon).", "rev-vdW-DF2 force constants of an adsorbate by finite differences in our DFT code (91 atoms): 402 s on 16 vCPUs (AMD EPYC)."]}